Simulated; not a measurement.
{"formula": "Na3Tl(TeO3)2", "space_group": "P-3", "property": "orbital make-up of the electronic states", "method": {"name": "r²SCAN, with Löwdin's projections of the states", "program": "our DFT code", "known_error": "In our tests on 61 crystals, our DFT code and VASP agreed within 0.05 eV on a centre and 1 point on a share nine times in ten, but another choice of orbitals often changes a share by 10 to 60% of itself, and typically moves a centre by 0.1 eV, or by 0.3 for an early metal's d and 0.7 for a metal's p."}, "notes": ["Our DFT code projects the states on free atoms' orbitals, made orthogonal by Löwdin's method, and our own script averages over energy, so counts and shares are approximate.", "A shell's centre is the mean energy of the middle 80% of its filled states, over all its element's atoms, and its marks are the means around their 10% and 90% points. Its count includes its share of the bonds, so a formally empty shell has one too.", "What a shell has below the lowest energy that is counted, as in the 2s bands of N, O and F, is left out, so its count can be short.", "Energies are from the valence-band top, and states are counted down to −12 eV, or −17 for Tl 6s and Te 5s. A shell may have gaps between its marks, so its centre is a mean and needn't be a level. Weight in a distant band can pull a mark far out, and the centre too.", "The shares of the highest filled and the lowest empty state are means over any states that are degenerate with them. Those within 0.3 eV can differ, since a flatter band nearby can outweigh that state.", "The rest of the states lies in shells that aren't named, such as most elements' outer s, or in no orbital, as between the atoms. Most metals' empty p shells aren't projected on, so their neighbours' counts and shares take in part of that weight.", "These states are calculated without spin–orbit coupling, which would split Te 5p and Tl 6p.", "The remaining notes are on the crystal's structure and ground state.", "The gap in r²SCAN is typically 20 to 30% too narrow, by our tests."], "structure": {"cell": {"a": 5.841, "c": 7.031}, "sites": [["Na", "1a", 0, 0, 0], ["Na", "2d", "1/3", "2/3", 0.1084], ["Tl", "1b", 0, 0, 0.5], ["Te", "2d", "1/3", "2/3", 0.674], ["O", "6g", 0.0674, 0.372, 0.798]], "relaxed_in": "r²SCAN", "starting_structure": "a calculated one, made by putting other elements into a structure from the Materials Project or the Crystallography Open Database and relaxing it with the learned potential PET-OMat"}, "values": {"filled_shells": {"Tl 6s": {"electrons_per_atom": 1.9, "centre_eV": -3.35, "lower_mark_eV": -5.3, "upper_mark_eV": -0.2}, "Tl 6p": {"electrons_per_atom": 0.7, "centre_eV": -2.62, "lower_mark_eV": -5.6, "upper_mark_eV": -1.2}, "Te 5s": {"electrons_per_atom": 1.2, "centre_eV": -8.29, "lower_mark_eV": -9.1, "upper_mark_eV": -1.3}, "Te 5p": {"electrons_per_atom": 2.1, "centre_eV": -3.93, "lower_mark_eV": -5.6, "upper_mark_eV": -1.5}, "O 2p": {"electrons_per_atom": 5.0, "centre_eV": -2.02, "lower_mark_eV": -4.6, "upper_mark_eV": -0.6}}, "shares_within_0.3_eV_of_the_valence_band_top_percent": {"O 2p": 76, "Tl 6s": 20, "Te 5s": 1, "Te 5p": 1, "the rest": 2}, "shares_within_0.3_eV_of_the_conduction_band_bottom_percent": {"Tl 6p": 36, "O 2p": 28, "Te 5p": 25, "Te 5s": 1, "the rest": 11}, "shares_of_the_highest_filled_state_percent": {"O 2p": 75, "Tl 6s": 24, "the rest": 2}, "shares_of_the_lowest_empty_state_percent": {"Tl 6p": 36, "O 2p": 28, "Te 5p": 24, "the rest": 11}}, "ground_state": {"method": "r²SCAN", "program": "our DFT code", "energy_above_hull_meV_per_atom": 54, "magnetic_order": "none"}, "run_times": {"this_property": ["Our DFT code, r²SCAN single point with density of states (12 atoms, 100 k-points, 968-point k-mesh for the density of states): 17 s on 16 vCPUs (Intel Xeon)."]}}